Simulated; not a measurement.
{"material": "amorphous Si₈₇Mg₁₃ oxynitride with 43% N", "nominal_atomic_percent": {"Mg": 5.12, "N": 26.06, "O": 34.55, "Si": 34.26}, "how_its_cells_were_made": "The learned potential PET-MAD-S 1.6 cooled 6 melts of about 100 atoms (starting temperature 3700 to 4400 K) at 81 to 97 K/ps, with its pressure corrected to DFT's, to 45% of their starting temperature, and then to 300 K in a few ps. VASP, in r²SCAN+rVV10 without spin, then relaxed each glass's atoms and volume at 0 K. Springs kept the hot anions from pairing. So fast a quench leaves more disorder than a real glass has, and the composition may really crystallise or unmix.", "cell": "Number 1 of 6. One cell's values scatter about the glass's.", "atoms_in_the_cell": {"Mg": 5, "N": 26, "O": 34, "Si": 34}, "structure": {"method": "A learned potential's quench, last relaxed in r²SCAN+rVV10 by our DFT code.", "cubic_cell_side_angstrom": 10.639, "positions_angstrom": {"Mg": [[7.11, 6.67, 4.61], [1.07, 10.16, 5.94], [9.09, 3.72, 3.64], [4.33, 5.37, 10.62], [7.04, 10.44, 6.87]], "N": [[0.91, 6.19, 8.0], [7.66, 10.07, 0.46], [0.92, 0.1, 2.46], [5.65, 2.41, 4.18], [3.68, 0.48, 3.12], [2.84, 7.71, 9.46], [2.62, 0.88, 6.18], [5.22, 3.59, 10.14], [4.92, 9.22, 10.51], [2.72, 7.91, 6.54], [6.68, 3.3, 7.26], [0.78, 1.56, 8.18], [7.32, 2.24, 10.11], [4.37, 6.95, 1.2], [8.65, 5.85, 3.54], [0.97, 9.43, 7.92], [6.66, 10.21, 8.89], [9.6, 0.78, 9.63], [3.89, 9.9, 8.01], [10.53, 7.2, 2.69], [8.93, 10.12, 3.04], [10.41, 0.66, 4.99], [2.28, 6.11, 2.71], [2.25, 8.75, 1.49], [2.45, 4.95, 10.06], [10.62, 6.84, 5.77]], "O": [[6.78, 3.77, 2.0], [0.83, 6.8, 0.26], [4.56, 9.55, 5.51], [1.44, 10.55, 10.27], [4.24, 3.64, 6.06], [7.01, 7.49, 9.97], [2.23, 9.09, 4.29], [6.21, 10.34, 3.22], [9.2, 3.3, 8.19], [4.63, 1.13, 9.83], [2.51, 5.58, 5.62], [8.8, 2.86, 5.55], [4.3, 7.33, 4.08], [0.17, 3.34, 10.13], [1.12, 3.91, 1.72], [7.3, 4.97, 9.31], [4.67, 4.91, 2.86], [1.62, 3.36, 6.44], [2.59, 3.61, 3.95], [7.99, 7.97, 1.89], [8.8, 5.24, 6.64], [0.28, 4.78, 4.01], [6.52, 4.8, 4.66], [2.69, 2.51, 0.23], [10.14, 9.17, 0.75], [7.38, 8.58, 4.93], [8.69, 0.76, 7.24], [5.36, 1.12, 6.58], [9.59, 2.12, 2.81], [9.08, 6.81, 8.61], [7.66, 0.53, 5.09], [8.82, 5.96, 0.6], [3.29, 2.61, 8.26], [5.55, 1.6, 1.61]], "Si": [[6.28, 2.74, 0.78], [7.92, 0.6, 9.85], [10.18, 2.32, 9.04], [1.31, 7.19, 1.78], [3.85, 2.51, 9.76], [0.47, 0.04, 8.92], [1.59, 3.72, 0.18], [5.55, 2.68, 5.94], [10.16, 0.72, 3.31], [1.62, 4.56, 3.07], [2.77, 3.99, 5.51], [2.09, 2.04, 7.27], [0.93, 9.9, 1.0], [3.52, 8.38, 5.08], [7.55, 9.92, 4.03], [9.94, 6.26, 7.32], [3.64, 8.2, 0.34], [8.33, 3.69, 6.88], [6.65, 3.48, 9.03], [10.21, 6.29, 4.15], [9.06, 1.17, 5.75], [3.97, 6.38, 2.73], [1.71, 6.36, 9.57], [4.92, 10.35, 9.24], [8.73, 9.4, 1.56], [6.61, 9.03, 10.26], [5.21, 0.99, 3.1], [8.96, 6.68, 2.07], [8.1, 6.29, 9.8], [2.44, 10.14, 2.99], [5.89, 3.97, 3.44], [1.6, 6.62, 6.46], [4.02, 0.12, 6.51], [2.55, 8.78, 8.08]]}}, "density": {"method": "The volume that VASP's r²SCAN+rVV10 gave after the learned potential's quench.", "known_error": "It was 4% from the measured density (root mean square) in 45 oxide glasses and dense films.", "g_per_cm3": 2.74}, "thermal_conductivity": {"method": "Calculated by the harmonic theory of Allen and Feldman, in r²SCAN+rVV10 without spin, by our plane-wave PAW DFT code. That relaxed the cell's atoms again at its volume, to 0.003 eV/Å, and found its force constants by perturbation theory, at 500 eV and Γ. They were interpolated to 4×4×4 wavevectors, with the long-ranged forces of the Born charges. A mode's diffusivity sums its couplings to the others by the heat flux, and we gave that sum's delta function a Gaussian's standard deviation of 1.6 meV, which is four spacings of the lower half of the modes. The modes have Bose–Einstein statistics, and the structure is frozen at every temperature. Anharmonicity, the long free paths of sound waves, any electrons' heat and a film's interfaces are left out.", "known_error": "It usually reads low, and it failed its check on films. For about 55 bulk oxide glasses at room temperature, it gave a median 0.8 of the measured value, and 0.65 to 1.1 for eight in ten. About a quarter of those were measured as diffusivities, which we multiplied by our own heat capacities. For 19 oxide and nitride films the median was 0.8 too, but that range was 0.5 to 1.6, and it predicted the changes between one laboratory's films no better than assuming none. In–Zn and In–Ga–Zn oxides read 0.45 to 0.75, and no oxide of Hf or Zr could be checked. Other temperatures are nearly unchecked, and the cold values can be much lower still, as Si₃N₄'s was at 100 K.", "at_300_k_w_per_m_k": 1.1, "along_x_y_and_z_at_300_k_w_per_m_k": [0.999, 1.09, 1.21], "by_temperature_w_per_m_k": {"100 K": 0.449, "150 K": 0.689, "200 K": 0.868, "250 K": 1.0, "300 K": 1.1, "400 K": 1.24, "500 K": 1.32, "600 K": 1.37}}, "dielectric_response": {"method": "Perturbation theory in r²SCAN+rVV10 by our DFT code, on a shifted 2×2×2 mesh, with the ions' part from the harmonic modes at Γ. One soft mode can dominate that part in a cell.", "known_error": "These weren't themselves checked against measurements. In 356 oxide cells both constants were a median 2% above those of a method in VASP, whose static constant erred by about 25% against measured oxides. That one was 1.6 to 1.8 times too high for five of nine films with much La or Zr, and only 0.4 to 0.6 of the four highest measured constants, those of Nb₂O₅, SrTa₂O₆, LaLuO₃ and a bismuth borate.", "electronic_dielectric_constant": 3.04, "static_dielectric_constant": 6.88, "mean_born_charges_e": {"Mg": 2.06, "N": -2.17, "O": -1.84, "Si": 3.2}}, "run_times": ["r²SCAN+rVV10 relaxation, perturbation theory with a field and Allen–Feldman sums in our DFT code (99 atoms): 409 s on 16 vCPUs (AMD EPYC)."]}